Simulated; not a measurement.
{"formula": "PuO2", "space_group": "Fm-3m", "property": "altermagnetism and spin splitting", "method": {"name": "r²SCAN+U (U = 1 eV on Pu)", "program": "dft", "known_error": "Its classing of a given order agreed with a second analysis for all 137 antiferromagnets in our tests, so it is as sure as the calculated order and structure."}, "notes": ["In the calculated order, spins are opposed in half of the Pu–Pu pairs at 3.83 Å and in all at 5.41 Å. The real crystal's pattern can be another.", "The values leave out spin–orbit coupling.", "The remaining notes are on the crystal's structure and ground state.", "The moments on plutonium are the spins alone, without the orbital moment, which opposes the spin and is usually as large or larger. The real moments on plutonium, and their order, may be quite different, or they may vanish.", "With spin–orbit coupling a gap in r²SCAN+U is usually too narrow, so it needn't be nearer the real one than the gap without.", "r²SCAN+U can choose the wrong magnetic order, or give one to a crystal that really has none."], "caution": "The crystal's structure or ground state is in some doubt; see the notes after the results.", "values": {"is_altermagnet": false, "largest_spin_moment_within_a_sphere_μB": 3.64}, "structure": {"cell": {"a": 5.411}, "sites": [["Pu", "4a", 0, 0, 0], ["O", "8c", 0.25, 0.25, 0.25]], "relaxed_in": "r²SCAN+U (U = 1 eV on Pu)", "starting_structure": "a measured one from the Crystallography Open Database"}, "ground_state": {"method": "r²SCAN+U", "program": "dft", "energy_above_hull_meV_per_atom": 0, "magnetic_order": "antiferromagnetic"}, "notes_on_the_results": {"notes": ["It isn't an altermagnet, since a translation takes one spin's atoms to the other's, which makes the two spins' bands the same at every k-point. None of the orders that were searched is one.", "The remaining notes are on the crystal's structure and ground state.", "An order of the f orbitals strains the crystal by up to 0.8% and shifts atoms by up to 0.03 Å, which is averaged out in the structure that is given."]}}